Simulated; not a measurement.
{"formula": "BaMg2P2", "space_group": "P-3m1", "property": "point defect", "of": {"defect": "Al on Mg's site"}, "method": {"name": "DD-RSH-CAM supercell at one k-point, with the atoms held where r²SCAN+rVV10 left them after a search in PBEsol, and corrected for its size", "program": "VASP 6.6.1, with our DFT code for the band gap and the permittivities, and pydefect 0.10.1 for the correction", "known_error": "Seventeen donors' levels were 0.19 eV from measured ones on average, but the six deeper than 0.1 eV were 0.4 off and the worst 1.7."}, "notes": ["Charges from +1 to −1 were calculated, in a supercell of 50 atoms whose images lie 10.7 Å apart. There, at one mean-value k-point, away from Γ, VASP relaxed ten defect structures with PBEsol, and then, with r²SCAN+rVV10, the best at each charge that the defect held. A relaxation stops, often at its first step in the second functional, once it is predicted to gain under 4 meV more in the first or 8 meV in the second, and that gain is counted. One that runs out of steps may have up to 50 meV left. The size correction (after Kumagai and Oba) uses a static permittivity of 13.3 to 15.6 by axis.", "Only the nearest neighbours are listed, so longer bonds may be left out.", "A shallow level's depth isn't the hybrid's own, since the model takes its mass and permittivity from the study in r²SCAN.", "The remaining notes are on the crystal's structure and ground state.", "The gap in r²SCAN+rVV10 is typically 20 to 30% too narrow, by our tests."], "caution": "Some of these results are doubtful; see the notes after them.", "structure": {"cell": {"a": 4.354, "c": 7.581}, "sites": [["Ba", "1a", 0, 0, 0], ["Mg", "2d", "1/3", "2/3", 0.3772], ["P", "2d", "1/3", "2/3", 0.7231]], "relaxed_in": "r²SCAN+rVV10", "starting_structure": "a calculated one from the Materials Project"}, "values": {"host_band_gap_eV": 1.99, "stable_charges": [1, 0], "transition_levels": [{"charges": "+1/0", "above_valence_band_eV": 1.96, "below_conduction_band_eV": 0.03, "kind": "shallow donor"}]}, "ground_state": {"method": "r²SCAN+rVV10", "program": "our DFT code", "energy_above_hull_meV_per_atom": 0, "magnetic_order": "none"}, "notes_on_the_results": {"notes": ["VASP then ran DD-RSH-CAM on two of the defect's structures and on the perfect cell, with the atoms held. Those are the states that were stable in r²SCAN or might become so, and the hybrid hasn't tested any other charge. The valence-band top is the perfect cell's highest level, moved by r²SCAN's step from its k-point to the true top, and the gap of 2.0 eV is DD-RSH-CAM's by our DFT code. DD-RSH-CAM's share of exact exchange falls from 100% at short range to 14% at long range, which is the inverse of the crystal's electronic permittivity, and is half way between at 0.4 Å.", "As the Fermi level rises through the gap, the defect's charge goes from +1 to 0. (+1/0) is shallow: no deeper state of its electron was found, and a hydrogen-like model with a calculated band mass of 0.41 free-electron masses binds it by roughly 0.028 eV. No negative state was found to be stable in the gap.", "Counting from the valence-band top, the study from r²SCAN+rVV10's energies, in HSE06's gap of 1.8 eV, has (+1/0) shallow, about 0.028 eV from the conduction-band bottom by a hydrogen-like model.", "At a charge of +1, it has 4 P at 2.44 to 2.48 Å and 3 Mg at 3.14 Å, where Mg had 4 P at 2.63 Å and 3 Mg at 3.13 Å.", "In DD-RSH-CAM some of the charge is in a band at a charge of 0, so that state is left out.", "At a charge of −1 the extra electrons spread widely from each of the search's usual starting structures that settled in PBEsol, whose conduction band lies too low. A DX centre isn't ruled out.", "These further numbers aren't settled. A state at a charge of 0 isn't counted, since some of the charge is in a band. If it is counted, then by DD-RSH-CAM's own states, at +1 and 0, (+1/0) lies 0.05 eV inside the conduction band. The energy of so spread an electron depends on the cell. At its one k-point, the perfect crystal's lowest empty level lies 0.46 eV above the conduction-band bottom, and the electron gains up to 0.23 eV by exchange with itself."]}, "run_times": {"this_property": ["Our DFT code, r²SCAN DFPT permittivity and Born charges with their ground state (5 atoms, 144 k-points, further k-points of its own for the field's response): 28 s on 4 vCPUs (AMD EPYC).", "Our DFT code, RPA@r²SCAN dielectric matrix at one q-point with its ground state (5 atoms, 4 k-points, 1,117 empty bands, 150 eV screening cutoff): 8 s on 16 vCPUs (AMD EPYC).", "Our DFT code, DD-RSH-CAM single point (5 atoms, 144 k-points): 21 s on 16 vCPUs (AMD EPYC).", "Our DFT code, r²SCAN single point, 2 runs (5 atoms): 5 s (81 k-points) and 7 s (375 k-points) on 4 vCPUs (AMD EPYC).", "Our DFT code, r²SCAN single point with band energies, 4 runs (5 atoms): from 4 s (81 k-points, bands at 12 k-points) to 7 s (81 k-points, bands at 68 k-points) on 4 vCPUs (AMD EPYC), summing to 23 s.", "Our DFT code, HSE06 single point (5 atoms, 144 k-points): 18 s on 16 vCPUs (AMD EPYC).", "Our DFT code, r²SCAN DFPT Γ-point phonons, permittivity and Born charges with their ground state (5 atoms, 144 k-points, further k-points of its own for the field's response): 20 s on 16 vCPUs (AMD EPYC).", "pydefect, finite-size charge corrections, 10 runs: 2 to 3 s each on 4 vCPUs, summing to 26 s.", "Its runs, timed or not, include those on the perfect crystal, and the semilocal search for the defect's structures."]}}